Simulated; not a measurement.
{"property": "core-level binding energies and their shifts (XPS)", "surface": "bare C54-TiSi₂(001)", "species": "SiI4 (silicon tetraiodide), after a reaction on the surface. It is split into Si (bonded to the surface's Si and Ti) and 4 × I (bonded to the surface's Ti). Within the adsorbate 4 I–Si bonds opened.", "structure_from": "r²SCAN+rVV10 in our DFT code relaxed it, after a search with a learned potential. That search was for the whole adsorbate and met this product on the way, so other products may lie lower, and the barrier to it wasn't calculated. In that functional it lies at -6.47 eV from the clean slab and the free adsorbate.", "series": ["Core levels of the products of the adsorption of the compounds SiX4 on bare C54-TiSi₂(001), changing the ligands", "Core levels of the products of the adsorption of the compounds MI4 on bare C54-TiSi₂(001), changing the central atom M", "Core levels of the products of the adsorption of SiI4 on bare silicides and aluminides, changing the compound"], "slab": "The slab was cut from the bulk crystal, with 4 atomic layers. The lowest 2 are held at the bulk's places. Here its cell has 32 Ti, 65 Si and 4 I in all, on 1.57 nm², which makes 0.64 of the added species per nm². This four-layer slab takes a slight (2×1) distortion, which is calculated and not a measured one. The clean face is metastable, as a rearranged form of a slab of 96 atoms lies about 1.1 eV lower in r²SCAN+rVV10.", "definition": "A binding energy is the energy that takes one electron out of that atom's core shell, with the other electrons relaxed and the nuclei held, as in the main line of an X-ray photoelectron spectrum (XPS). It counts from the Fermi level. For a shift from a gas, the clean face's work function is added. A shift is this line less the other, so that a positive one is a higher binding energy. Its initial-state part is the change in the depth of the shell's Kohn–Sham level without a hole, and its final-state part is the rest, which is negative where the hole is better screened. Satellites, multiplets and vibrations are left out.", "method": "Plane-wave PAW DFT in VASP 6.6.1, in r²SCAN, RPBE and PBEsol, all on that one structure, with a cutoff of 450 eV, real-space projectors, Gaussian smearing of 0.15 eV, a Γ-centred 3×3 mesh, and the Coulomb kernel cut off across the vacuum. The PAW files are Ti_sv, Si_GW and I. Each energy is the difference of two self-consistent total energies, with and without the hole (ΔSCF). The hole is spherical and has no spin, and the rest of the core is frozen. The runs have no spin. The electron goes to the Fermi level. Our own classical correction, for a charge and its mirror image with the calculated dipole, takes out the repulsion of the hole's periodic images. Charges are Bader's, from critic2, and count the hole's own. They're only a rough guide to a shift, since a hole makes its atom's basin swell, and the border between two atoms of one element moves easily. So a species' gain of Bader electrons overstates what the hole draws from the slab, most of all where its atom is bonded to the surface. A bond here is a distance within about 0.4 Å of the sum of two covalent radii.", "scale": "The calculation gives only differences, so each functional is made to match one measured line of each element, which no shift depends on: Si 2p3/2 at 107.1 eV in SiH4 gas (our estimate from the 107.3 eV that Ozaki et al., 2016 give for Si 2p, which we take for the doublet's centre); I 3d5/2 at 627.56 eV in HI gas (as given by Beach, 1985); Ti 2p3/2 at 453.8 eV from the Fermi level in titanium (as given by the X-Ray Data Booklet).", "known_errors": "Our lab check was on faces of metals, clean and with atoms or small molecules. r²SCAN missed 19 measured shifts of the substrate's own top atoms by 0.07 eV on average, or 20% of their mean size (RPBE by 0.06 eV and PBEsol by 0.06 eV), and by 0.1 at most, and had the right sign in 15 of the 15 of 0.2 eV or more. It missed 34 binding energies by 0.20 eV on average, or 0.05% (RPBE by 0.26 eV and PBEsol by 0.27 eV), and by 0.7 at most. In a change of those from one species or surface to another it missed by 0.29 eV, or 23% of the changes' mean size. That met our own marks. It had no case like this one, with such a species on this sort of substrate, so these values' errors may be larger. The scale of Ti is set in a metallic crystal, and carries over to other materials less well. On such scales r²SCAN's binding energies of gases were off from measurements by -0.1 to +0.1 eV for Sn, -1.2 to -0.3 eV for Ti, -1.1 to -0.3 eV for Cr, +0.3 to +0.4 eV for Fe and +0.2 to +0.9 eV for Co (at most 0.3%), and no other element was tested. A distance between such a line and another element's has that error too, and shifts between like compounds should be surer. On the molecules by which we chose the PAW files, r²SCAN's shifts differed on average from those of all-electron PySCF, whose whole core relaxes, by 0.18 eV for Si (7%; 6 molecules; 0.11 eV in the final-state part alone), 0.05 eV for I (1%; 3 molecules; 0.32 eV in the final-state part alone) and 0.09 eV for Ti (3%; 3 molecules; 0.10 eV in the final-state part alone). In tests on Al, Cu or Ru, a line moved by 0.02 eV on average and 0.07 at most with the holes twice as far apart, at the same coverage (6 holes, in PBEsol); by 0.01 eV on average and 0.02 at most with a finer k-mesh (6 holes, in PBEsol); by 0.04 eV on average and 0.14 at most with a cutoff of 600 eV and exact projectors (6 holes, in r²SCAN). At the top of a tall species the holes' distance moved one by 0.11 eV. No thicker slab of a metal was tested. No shift of a surface species from a free molecule was checked against measurements, and such a one also has the error of the face's vacuum level. The lines are for this coverage, and include the field of the species in the other cells. In three PBEsol tests outside metals, a quarter of the coverage moved a line by 0.14 to 0.37 eV, or 14 to 27% of the species' change to the vacuum level. A line also depends on its structure: bonds 0.02 Å shorter moved one molecule's Hf 4f by 0.22 eV.", "substrate": {"about": "Its own lines are of a hole in a supercell of 108 atoms of the bulk crystal, at the slab's calculated lattice. The scales' crystals have lattices of their own, so even a pure metal's line can differ a little from the one that sets its scale.", "binding_energy_eV": {"Ti 2p3/2": {"r²SCAN": 453.35, "RPBE": 453.39, "PBEsol": 453.36}, "Si 2p3/2": {"r²SCAN": 98.97, "RPBE": 99.08, "PBEsol": 99.16}}, "clean_face's_work_function_eV": {"r²SCAN": 3.76, "RPBE": 3.66, "PBEsol": 3.84}, "work_function_with_the_species_in_r²SCAN_eV": 4.98}, "lines": [{"line": "Si 2p3/2", "atom": "Si1", "which_is": "Si, bonded to 2 Si and 2 Ti of the surface", "atoms_like_it_with_itself": 1, "bond_lengths_ang": {"surface Si": [2.29, 2.29], "surface Ti": [2.86, 2.86]}, "height_over_the_clean_face's_outermost_heavy_atom_ang": 1.7, "binding_energy_eV": {"r²SCAN": 98.23, "RPBE": 98.34, "PBEsol": 98.53}, "shifts": [{"from": "the substrate's own line", "eV": {"r²SCAN": -0.74, "RPBE": -0.74, "PBEsol": -0.63}, "initial-state_part_in_r²SCAN_eV": -0.73, "final-state_part_in_r²SCAN_eV": -0.01}, {"from": "free SiI4's Si bonded to 4 I", "eV": {"r²SCAN": -6.8, "RPBE": -6.51, "PBEsol": -6.34}, "initial-state_part_in_r²SCAN_eV": -4.35, "final-state_part_in_r²SCAN_eV": -2.45}], "in_r²SCAN": {"bader_charge_without_and_with_the_hole_e": [-0.04, -1.22], "species'_gain_of_bader_electrons_with_the_hole": 2.19, "correction_for_the_hole's_images_already_included_eV": 0.0}}, {"line": "I 3d5/2", "atom": "I2", "which_is": "I, bonded to Ti of the surface", "atoms_like_it_with_itself": 4, "bond_lengths_ang": {"surface Ti": [2.63]}, "height_over_the_clean_face's_outermost_heavy_atom_ang": 2.7, "binding_energy_eV": {"r²SCAN": 618.74, "RPBE": 618.83, "PBEsol": 618.87}, "shifts": [{"from": "free SiI4's I bonded to Si", "eV": {"r²SCAN": -4.02, "RPBE": -3.93, "PBEsol": -3.79}, "initial-state_part_in_r²SCAN_eV": -1.67, "final-state_part_in_r²SCAN_eV": -2.35}], "in_r²SCAN": {"bader_charge_without_and_with_the_hole_e": [-0.47, 0.03], "species'_gain_of_bader_electrons_with_the_hole": 0.66, "correction_for_the_hole's_images_already_included_eV": -0.01}}, {"line": "Ti 2p3/2", "atom": "Ti3", "which_is": "surface Ti bonded to 8 Si, and to Si of the species", "atoms_like_it_with_itself": 2, "bond_lengths_ang": {"Si": "2.54 to 2.89", "species Si": [2.86]}, "height_over_the_clean_face's_outermost_heavy_atom_ang": 0.0, "binding_energy_eV": {"r²SCAN": 453.93, "RPBE": 453.92, "PBEsol": 453.88}, "shifts": [{"from": "the substrate's own line", "eV": {"r²SCAN": 0.58, "RPBE": 0.52, "PBEsol": 0.52}, "initial-state_part_in_r²SCAN_eV": 0.92, "final-state_part_in_r²SCAN_eV": -0.34}], "in_r²SCAN": {"bader_charge_without_and_with_the_hole_e": [1.27, 0.87], "correction_for_the_hole's_images_already_included_eV": 0.0}}, {"line": "Si 2p3/2", "atom": "Si4", "which_is": "surface Si bonded to 2 Si and 4 Ti, and to Si of the species", "atoms_like_it_with_itself": 2, "bond_lengths_ang": {"Si": [2.49, 2.58], "Ti": [2.54, 2.66, 2.72, 2.8], "species Si": [2.29]}, "height_over_the_clean_face's_outermost_heavy_atom_ang": -0.1, "binding_energy_eV": {"r²SCAN": 99.08, "RPBE": 99.16, "PBEsol": 99.25}, "shifts": [{"from": "the substrate's own line", "eV": {"r²SCAN": 0.1, "RPBE": 0.08, "PBEsol": 0.1}, "initial-state_part_in_r²SCAN_eV": 0.14, "final-state_part_in_r²SCAN_eV": -0.04}], "in_r²SCAN": {"bader_charge_without_and_with_the_hole_e": [-0.62, -1.27], "correction_for_the_hole's_images_already_included_eV": 0.0}}, {"line": "Ti 2p3/2", "atom": "Ti5", "which_is": "surface Ti bonded to 8 Si, and to I of the species", "atoms_like_it_with_itself": 4, "bond_lengths_ang": {"Si": "2.62 to 2.85", "species I": [2.63]}, "height_over_the_clean_face's_outermost_heavy_atom_ang": 0.0, "binding_energy_eV": {"r²SCAN": 454.05, "RPBE": 454.02, "PBEsol": 453.99}, "shifts": [{"from": "the substrate's own line", "eV": {"r²SCAN": 0.7, "RPBE": 0.63, "PBEsol": 0.63}, "initial-state_part_in_r²SCAN_eV": 0.9, "final-state_part_in_r²SCAN_eV": -0.2}], "in_r²SCAN": {"bader_charge_without_and_with_the_hole_e": [1.31, 0.91], "range_of_the_like_atoms'_initial-state_shifts_from_this_one_eV": [0.0, 0.11], "correction_for_the_hole's_images_already_included_eV": 0.0}}], "agreement_of_the_functionals": {"shifts_whose_sign_they_agree_on": 5, "shifts_whose_sign_they_disagree_on": 0, "other_shifts_within_0.1_eV_of_zero_in_one_or_more": 1, "their_mean_span": "0.16 eV, or 7% of the shifts' mean size"}, "clean_face's_top_atoms'_binding_energies_in_r²SCAN_eV": ["Si bonded to 2 Si and 4 Ti, 0.1 Å deep: 99.04", "Ti bonded to 8 Si, 0.1 Å deep: 453.74", "Ti bonded to 10 Si, 2.2 Å deep: 453.35", "Ti bonded to 10 Si, 2.1 Å deep: 453.68", "Si bonded to 2 Si and 5 Ti, 2.2 Å deep: 99.11"], "structure": {"about": "In Å, with z along the outward normal. The atoms with lines are numbered, and the rest of the species and the slab's nearest atoms follow.", "cell_ang": [[12.547, 0.0, 0.0], [-1.763, 12.492, 0.0], [0.0, 0.0, 20.0]], "atoms": ["Si1 0.00 0.00 0.00", "I2 4.19 -0.70 0.98", "Ti3 0.43 2.26 -1.71", "Si4 1.47 -0.20 -1.75", "Ti5 4.13 -0.75 -1.66", "I 7.63 -3.83 1.01", "I 8.35 0.70 0.98", "I 4.91 3.83 1.01", "Si -1.47 0.20 -1.75", "Si 0.92 1.02 -3.86", "Ti 1.78 -1.56 -3.87", "Si 3.22 1.70 -1.84", "Si 0.01 3.62 -3.89", "Si 4.50 -2.08 -3.90", "Ti 8.42 0.75 -1.66", "Si -0.38 4.76 -1.77", "Si 3.59 0.52 -3.91", "Ti 7.61 -3.91 -1.63", "Ti 4.94 3.91 -1.63", "Si 4.88 -3.29 -1.82", "Si 5.76 1.46 -1.85", "Si 6.79 -1.46 -1.85", "Ti -0.43 -2.26 -1.71", "Si 2.34 -2.97 -1.81", "Si -2.34 2.97 -1.81", "Si 2.16 4.57 -1.81", "Ti -1.78 1.57 -3.87", "Ti 6.27 0.00 -3.88", "Ti 2.70 3.13 -3.87", "Si -0.92 -1.01 -3.86"]}, "run_times": ["the ground state of a slab in VASP, in PBEsol and then RPBE and then r²SCAN (101 atoms): 2,732 s on 16 vCPUs (Intel Xeon).", "a core hole of a slab in VASP, in PBEsol and then RPBE and then r²SCAN, 5 runs (101 atoms): 1,821 to 5,336 s each on 16 vCPUs (AMD EPYC, Intel Xeon)."]}